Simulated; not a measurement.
{"formula": "MgSnO3", "space_group": "I4/mcm", "property": "surface energy and band edges", "of": {"face": "(1 1 2)", "termination": "half a plane of O, with O at 0.89 Å beneath it as cut"}, "method": {"name": "r²SCAN on a slab", "program": "dft"}, "notes": ["The cut leaves half of one plane on each side, and a face that ends in a whole plane can have very different values.", "The cut breaks 9.4 Mg–O (2.32 Å) and 9.4 Sn–O (1.95 to 2.06 Å) bonds per nm², besides 9.4 Mg–O (2.75 Å) contacts, for the two new faces together.", "The slab is bare and stoichiometric. A learned potential (PET-OMat) chose its cut and starting positions, from which r²SCAN relaxed it, with its middle held.", "The values leave out spin–orbit coupling.", "The remaining notes are on the crystal's structure and ground state.", "The gap of an oxide of Zn, Cd, In or tetravalent Sn in r²SCAN is often half the real one."], "caution": "Some of these results are doubtful; see the notes after them.", "values": {"surface_energy_J_per_m2": null, "ionisation_energy_eV": null, "electron_affinity_eV": null}, "structure": {"cell": {"a": 5.491, "c": 7.815}, "sites": [["Mg", "4b", 0, 0.5, 0.25], ["Sn", "4c", 0, 0, 0], ["O", "4a", 0, 0, 0.25], ["O", "8h", 0.1615, 0.6615, 0]], "relaxed_in": "r²SCAN", "starting_structure": "a guess, made by putting other elements into another crystal's structure, and relaxing or resizing it with learned potentials", "slab": {"atoms": 60, "thickness_A": 16.5, "surface_cell": {"a": 5.51, "b": 7.77, "gamma": 90.0}}}, "ground_state": {"method": "r²SCAN", "program": "dft", "energy_above_hull_meV_per_atom": 369, "magnetic_order": "none"}, "notes_on_the_results": {"notes": ["More than 3.5 Å below the face, neighbouring atoms move 0.5 Å against each other as the slab relaxes, so it may no longer be a piece of this crystal. So its figures are unreliable, and none is given as a value.", "The remaining notes are on the crystal's structure and ground state.", "Another structure of this formula, one from the Materials Project in space group R-3, lies 360 meV per atom below the crystal."], "on_the_method": {"known_error": "None applies, since it gives no value."}}, "run_times": {"this_property": ["The learned potential PET-OMat, first guess at the structure, which DFT may not use (10 atoms): 11 s on 4 vCPUs (AMD EPYC).", "The learned potential PET-OMat, screening and relaxations of candidate slabs, 3 runs (at most 128 atoms): from 2.1 min (1 face) to 11 min (12 faces) on 16 vCPUs (AMD EPYC), summing to 17 min.", "r²SCAN relaxation in a fixed cell, 7 runs (cell with vacuum): from 24 s (40 atoms, 9 k-points, 6 steps) to 2.3 min (160 atoms, 4 k-points, 11 steps) on 16 vCPUs (AMD EPYC), summing to 6.9 min.", "r²SCAN single point, 13 runs: from 8 s (20 atoms, 88 k-points) to 6.5 min (100 atoms, 60 k-points, cell with vacuum) on 16 vCPUs (AMD EPYC), summing to 16 min.", "r²SCAN single point, 6 runs: from 7 s (10 atoms, 108 k-points) to 83 s (10 atoms, 1,500 k-points) on 4 vCPUs (AMD EPYC), summing to 2.9 min.", "r²SCAN single point with band energies, 3 runs (cell with vacuum): from 46 s (60 atoms, 12 k-points, bands at 29 k-points) to 2.8 min (160 atoms, 6 k-points, bands at 14 k-points) on 16 vCPUs (AMD EPYC), summing to 5.3 min.", "r²SCAN single point with band energies (10 atoms, 75 k-points, bands at 1 k-point): 9 s on 4 vCPUs (AMD EPYC).", "HSE06 single point with band energies (10 atoms, 75 k-points, bands at 1 k-point): 10 s on 16 vCPUs (AMD EPYC).", "Together these used 12 vCPU-hours.", "These runs were for 6 cuts of its faces together."]}}